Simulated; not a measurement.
{"formula": "AlN", "crystal": "AlN", "space_group": "P6_3mc", "property": "how much a point defect lowers the lattice thermal conductivity", "of": {"defect": "B between the atoms", "charge": 1, "unpaired_electrons": 0, "masses_amu": {"B": 10.8}, "1e20_per_cm3_as_percent_of_the_atoms": 0.1}, "series": ["Defects between the atoms in AlN, at a charge of +1, as scatterers of heat", "B between the atoms in AlN, at each charge, as a scatterer of heat", "B between the atoms in different crystals, at a charge of +1, as a scatterer of heat"], "method": {"programs": "VASP 6.6.1 for the forces, phono3py 4.13 for three-phonon scattering and the Boltzmann equation, FourPhonon 1.3 for four-phonon scattering, and our own scripts for the sum over the three lowest branches, isotope scattering (by Tamura's formula), relaxations, force constants and T-matrix", "steps": ["The defect's spin and starting structure were taken from a separate search of ours in VASP, among several structures. By that search's energies in r²SCAN, set against HSE06's band edges, this is its stable charge for Fermi levels from 2.63 to 4.01 eV above the valence-band top, in a gap of 5.6 eV.", "It was relaxed in r²SCAN in supercells of 72 and 192 sites, and from r²SCAN's structure in HSE06 and in PBEsol in 72, each at that method's own lattice constants, in a uniform background charge. Since one k-point can distort a defect in the small supercell, r²SCAN relaxed it there with 3 symmetric ones, and the force that one alone then leaves was taken out of the other two methods' relaxations. Its distances and stretching constants are given for the large supercell in r²SCAN, and for the small one in the other two.", "In each of those, force constants were calculated for the guest and its first neighbours, and for any far-moved or spin-bearing atoms and their neighbours, by moves of ±0.02 Å, with symmetry used for equivalent atoms. In r²SCAN's small supercell that was done for the nearest 22 atoms, out to about the second neighbours, and every method takes the outer ones' part from there. HSE06 and PBEsol take the change from the small supercell to the large one from r²SCAN. Further out, to about 9 Å, the change in the force constants comes from the defect's strain and the pure crystal's third-order constants.", "Each phonon's rate of scattering is the T-matrix's, which holds to all orders for one defect in an endless crystal (after Mingo and others, 2010). It's averaged over the defect's orientations, multiplied by the concentration, and added to the phonon's other rates. A rate that is given for a frequency is a weighted mean over the phonons within about 12% of it, each scaled to it as the fourth power (or within about 20% and as the square, for the pure crystal's). So near a sharp resonance it can be far from the rate at that very frequency. Mass and bonds interfere, so their separate parts don't add up to the whole. A resonance here is a frequency at which one scattering channel's phase shift rises through an odd multiple of π/2, where that channel scatters as strongly as it can. It may be sharp or very broad, and is counted only if the shift goes on by at least 0.1π before it falls back. The shifts are found with the crystal's spectrum smoothed over about 0.2% of its highest frequency, so a resonance that needs a sharper feature of that spectrum, such as a flat band's edge, isn't counted. In 200 tests on coarser grids of frequencies and wavevectors, 96% gave the same result within 3%. In the others the lowest resonance moved by up to 60%, or was found on only one grid.", "The pure crystal was relaxed in each method, at 0 K and with no thermal expansion. HSE06's was relaxed in r²SCAN with the hybrid's change in the forces and stress added, as found in a supercell of 72 atoms.", "Its harmonic force constants come from moving each atom by ±0.02 Å, in r²SCAN in a supercell of 192 atoms. HSE06's and PBEsol's are those, plus the method's own difference from r²SCAN in 72 atoms. Each supercell has one k-point, away from Γ, and a cutoff of 420 eV. The dipoles' long-range part has VASP's Born charges in PBEsol, and the electronic permittivity in r²SCAN from our DFT code. It's multiplied by 1.01 in HSE06 and 0.92 in PBEsol, as fitted to their distant force constants.", "Its third- and fourth-order constants were fitted to the forces in small, randomly shaken supercells, in r²SCAN and in PBEsol. HSE06 has no fit of its own. It takes r²SCAN's, with the third order multiplied by 0.99, the ratio of the two methods' cubic forces in one shaken supercell.", "The conductivity is the lattice's alone, with three-phonon, four-phonon and natural isotope scattering, and is a mean over directions unless one is named. Relaxation times were summed over a mesh of 10,625 wavevectors, except in the three lowest branches, which our own script summed over 6,000 distinct ones that crowd towards Γ. There the three- and four-phonon rates are interpolated, with the three-phonon ones near Γ calculated on meshes two and four times as fine. For longer waves than were calculated, both are taken to fall as the square of the frequency. What the full solution of the Boltzmann equation adds to the relaxation times' result was taken from a mesh of 2,025 wavevectors, and the tunnelling between branches was added."], "known_error": "This method missed our pass mark against measurements at 300 K. For 11 impurities that give few free carriers, r²SCAN's added thermal resistivity is typically off by a factor of 1.6, either way, where the mark was 1.5. The worst three are off by 2.5 to 3, and the conductivity itself typically by 22%. Of 21 pairs of their samples that differ clearly, 15 are in the right order. A twelfth impurity gave no result. No interstitial is in that check. It's much worse for dopants that give free carriers. For five in Si, 3C-SiC and GaN, the measured added resistivity is typically four times r²SCAN's, and can be far more, probably because the carriers' own scattering is left out. So these values aren't those of a crystal with that many free carriers. The change in the force constants is cut off beyond the nearest atoms, in every method alike. Against r²SCAN's own forces for a frozen sound wave, on ten dopants, that put the bonds' part of the scattering off by about 10% in the middle of the acoustic band, and by a typical factor of 1.5 (2.7 at worst) at the lowest frequencies tested, either way. Against published calculations of 12 defects, r²SCAN's added resistivity is within 40% for nine. For three shallow dopants it's about two to four times smaller than theirs, which we haven't explained."}, "results": {"r²SCAN": {"mean_conductivity_at_300_K_without_free_carriers_W_per_m_K": {"pure": 339, "1e17 per cm³": 338, "1e18 per cm³": 331, "1e19 per cm³": 282, "1e20 per cm³": 157, "1e21 per cm³": 57.1}, "defects_per_cm3_that_lower_it_by": {"a tenth": 5.1e+18, "half": 8.1e+19}, "with_1e20_defects_per_cm3": {"fall_at_300_K_percent": 54, "added_thermal_resistivity_at_300_K_m_K_per_kW": 3.4, "conductivity_at_300_K_with_part_of_the_scattering_W_per_m_K": {"the change of the bonds alone, as if the guest had no mass": 169}, "other_conductivities_W_per_m_K": {"across c, at 300 K": {"pure": 347, "with_defects": 160}, "along c, at 300 K": {"pure": 324, "with_defects": 151}, "at 200 K": {"pure": 724, "with_defects": 238}, "at 400 K": {"pure": 219, "with_defects": 120}, "at 600 K": {"pure": 129, "with_defects": 84.1}, "with boundaries that limit free paths to 20 nm, at 300 K": {"pure": 36.8, "with_defects": 27.0}, "with boundaries that limit free paths to 100 nm, at 300 K": {"pure": 103, "with_defects": 54.3}, "with boundaries that limit free paths to 1000 nm, at 300 K": {"pure": 227, "with_defects": 94.6}}, "below_which_half_of_the_heat_is_carried_by_relaxation_times_at_300_K": {"frequency_THz": {"pure": 5.4}, "free_path_nm": {"pure": 280}}, "mean_scattering_rates_of_phonons_at_300_K_per_ns": {"2 THz": {"by_the_defects": 0.58, "by_their_bonds_alone": 0.53, "in_the_pure_crystal": 3.2}, "3 THz": {"by_the_defects": 3.9, "by_their_bonds_alone": 3.3, "in_the_pure_crystal": 7.0}, "4 THz": {"by_the_defects": 22, "by_their_bonds_alone": 16, "in_the_pure_crystal": 13}, "6 THz": {"by_the_defects": 240, "by_their_bonds_alone": 210, "in_the_pure_crystal": 32}, "8 THz": {"by_the_defects": 130, "by_their_bonds_alone": 120, "in_the_pure_crystal": 63}, "12 THz": {"by_the_defects": 130, "by_their_bonds_alone": 94, "in_the_pure_crystal": 150}}}, "lowest_resonance": {"frequency_THz": 5.4}, "the_guest's_neighbours": [{"to": "1 N", "distance_Å": 1.29, "stretching_constant_eV_per_Å2": 62.0}, {"to": "1 Al", "distance_Å": 1.96, "stretching_constant_eV_per_Å2": 15.4}, {"to": "3 Al", "distance_Å": 2.42, "stretching_constant_eV_per_Å2": 3.4}], "principal_stiffnesses_against_moving_that_atom_alone_eV_per_Å2": {"B": [6.2, 6.2, 77.7]}}, "HSE06": {"mean_conductivity_at_300_K_without_free_carriers_W_per_m_K": {"pure": 334, "1e17 per cm³": 333, "1e18 per cm³": 326, "1e19 per cm³": 278, "1e20 per cm³": 154, "1e21 per cm³": 56.2}, "defects_per_cm3_that_lower_it_by": {"a tenth": 5e+18, "half": 8e+19}, "with_1e20_defects_per_cm3": {"fall_at_300_K_percent": 54, "added_thermal_resistivity_at_300_K_m_K_per_kW": 3.5, "conductivity_at_300_K_with_part_of_the_scattering_W_per_m_K": {"the change of the bonds alone, as if the guest had no mass": 166}, "other_conductivities_W_per_m_K": {"across c, at 300 K": {"pure": 342, "with_defects": 157}, "along c, at 300 K": {"pure": 320, "with_defects": 149}, "at 200 K": {"pure": 712, "with_defects": 233}, "at 400 K": {"pure": 216, "with_defects": 119}, "at 600 K": {"pure": 127, "with_defects": 82.9}, "with boundaries that limit free paths to 20 nm, at 300 K": {"pure": 36.8, "with_defects": 26.9}, "with boundaries that limit free paths to 100 nm, at 300 K": {"pure": 102, "with_defects": 53.7}, "with boundaries that limit free paths to 1000 nm, at 300 K": {"pure": 224, "with_defects": 93.1}}, "below_which_half_of_the_heat_is_carried_by_relaxation_times_at_300_K": {"frequency_THz": {"pure": 5.3}, "free_path_nm": {"pure": 280}}, "mean_scattering_rates_of_phonons_at_300_K_per_ns": {"2 THz": {"by_the_defects": 0.6, "by_their_bonds_alone": 0.54, "in_the_pure_crystal": 3.3}, "3 THz": {"by_the_defects": 4.1, "by_their_bonds_alone": 3.4, "in_the_pure_crystal": 7.1}, "4 THz": {"by_the_defects": 23, "by_their_bonds_alone": 16, "in_the_pure_crystal": 14}, "6 THz": {"by_the_defects": 240, "by_their_bonds_alone": 210, "in_the_pure_crystal": 32}, "8 THz": {"by_the_defects": 130, "by_their_bonds_alone": 120, "in_the_pure_crystal": 65}, "12 THz": {"by_the_defects": 130, "by_their_bonds_alone": 93, "in_the_pure_crystal": 150}}}, "lowest_resonance": {"frequency_THz": 5.4}, "the_guest's_neighbours": [{"to": "1 N", "distance_Å": 1.28, "stretching_constant_eV_per_Å2": 63.7}, {"to": "1 Al", "distance_Å": 1.97, "stretching_constant_eV_per_Å2": 15.4}, {"to": "3 Al", "distance_Å": 2.41, "stretching_constant_eV_per_Å2": 3.5}], "principal_stiffnesses_against_moving_that_atom_alone_eV_per_Å2": {"B": [5.9, 5.9, 79.8]}}, "PBEsol": {"mean_conductivity_at_300_K_without_free_carriers_W_per_m_K": {"pure": 308, "1e17 per cm³": 307, "1e18 per cm³": 301, "1e19 per cm³": 254, "1e20 per cm³": 138, "1e21 per cm³": 49.0}, "defects_per_cm3_that_lower_it_by": {"a tenth": 4.8e+18, "half": 7.4e+19}, "with_1e20_defects_per_cm3": {"fall_at_300_K_percent": 55, "added_thermal_resistivity_at_300_K_m_K_per_kW": 4.0, "conductivity_at_300_K_with_part_of_the_scattering_W_per_m_K": {"the change of the bonds alone, as if the guest had no mass": 149}, "other_conductivities_W_per_m_K": {"across c, at 300 K": {"pure": 314, "with_defects": 139}, "along c, at 300 K": {"pure": 297, "with_defects": 134}, "at 200 K": {"pure": 644, "with_defects": 201}, "at 400 K": {"pure": 201, "with_defects": 107}, "at 600 K": {"pure": 118, "with_defects": 75.8}, "with boundaries that limit free paths to 20 nm, at 300 K": {"pure": 35.5, "with_defects": 25.8}, "with boundaries that limit free paths to 100 nm, at 300 K": {"pure": 97.6, "with_defects": 51.0}, "with boundaries that limit free paths to 1000 nm, at 300 K": {"pure": 211, "with_defects": 86.4}}, "below_which_half_of_the_heat_is_carried_by_relaxation_times_at_300_K": {"frequency_THz": {"pure": 5.2}, "free_path_nm": {"pure": 260}}, "mean_scattering_rates_of_phonons_at_300_K_per_ns": {"2 THz": {"by_the_defects": 0.8, "by_their_bonds_alone": 0.73, "in_the_pure_crystal": 3.7}, "3 THz": {"by_the_defects": 5.9, "by_their_bonds_alone": 4.9, "in_the_pure_crystal": 7.8}, "4 THz": {"by_the_defects": 40, "by_their_bonds_alone": 26, "in_the_pure_crystal": 15}, "6 THz": {"by_the_defects": 220, "by_their_bonds_alone": 190, "in_the_pure_crystal": 36}, "8 THz": {"by_the_defects": 130, "by_their_bonds_alone": 120, "in_the_pure_crystal": 70}, "12 THz": {"by_the_defects": 130, "by_their_bonds_alone": 84, "in_the_pure_crystal": 180}}}, "lowest_resonance": {"frequency_THz": 5.0}, "the_guest's_neighbours": [{"to": "1 N", "distance_Å": 1.3, "stretching_constant_eV_per_Å2": 57.1}, {"to": "1 Al", "distance_Å": 1.98, "stretching_constant_eV_per_Å2": 14.4}, {"to": "3 Al", "distance_Å": 2.41, "stretching_constant_eV_per_Å2": 3.3}], "principal_stiffnesses_against_moving_that_atom_alone_eV_per_Å2": {"B": [5.2, 5.2, 72.5]}}}, "agreement": "At 300 K, 1e20 of these defects per cm³ lower the mean conductivity by 54% in r²SCAN, 54% in HSE06 and 55% in PBEsol. So the methods agree closely on the added resistivity, whose largest value is 1.17 times the smallest. The lowest resonance is at 5.4 THz in r²SCAN, 5.4 THz in HSE06 and 5.0 THz in PBEsol.", "structure": {"host": {"cell_in_Å": {"r²SCAN": {"a": 3.105, "c": 4.976}, "HSE06": {"a": 3.104, "c": 4.975}, "PBEsol": {"a": 3.113, "c": 4.982}}, "sites_in_r²SCAN": [["Al", "2b", 0.3333, 0.6667, 0.0017], ["N", "2b", 0.3333, 0.6667, 0.3833]], "starting_structure": "a measured one from the Crystallography Open Database"}, "the_guest's_place_in_r²SCAN_as_fractions_of_the_cell": [0.333, 0.667, 0.253], "nearby_atoms_in_r²SCAN_in_Å_from_the_guest_with_x_along_a_and_y_in_the_plane_of_a_and_b": [["B", 0.0, 0.0, 0.0], ["N", 0.0, 0.0, 1.29], ["Al", 0.0, 0.0, -1.96], ["Al", 1.71, -0.99, 1.4], ["Al", 0.0, 1.97, 1.4], ["Al", -1.71, -0.99, 1.4], ["N", 1.63, -0.94, -1.99], ["N", 0.0, 1.88, -1.99], ["N", -1.63, -0.94, -1.99], ["N", -1.54, 2.68, 0.65], ["N", 1.55, -2.68, 0.65], ["N", 3.09, -0.01, 0.65], ["N", 1.54, 2.68, 0.65], ["N", -3.09, -0.01, 0.65], ["N", -1.55, -2.68, 0.65], ["Al", -1.54, 2.69, -1.27], ["Al", 1.56, -2.68, -1.27], ["Al", 3.1, -0.01, -1.27], ["Al", 1.54, 2.69, -1.27], ["Al", -3.1, -0.01, -1.27], ["Al", -1.56, -2.68, -1.27]]}, "notes": {"on all the methods": ["These values are for this defect alone, spread at random, with no clusters or precipitates. The higher concentrations may be far more than the crystal can dissolve.", "A charged defect comes with free carriers or with other defects that balance its charge, and their own scattering is left out, as is any heat that carriers conduct. For a shallow dopant, the free carriers can scatter more than the dopant does.", "The charge's pull on the ions is included only within the supercell. In 16 tests in r²SCAN, carrying it on to 11 Å by Coulomb's law typically raised the added resistivity by about 10% (from −4 to +21%), so it's probably a little low here, unless other charges screen that pull. The rates at the lowest frequencies typically rose by half, and at most nearly threefold, while some others fell. In 56 more tests it moved the lowest resonance by over 10% in about a tenth, and at most by a factor of two.", "Spin–orbit coupling is left out.", "In r²SCAN, the added resistivity at 1e20 per cm³ changes by 1.9% without the finest mesh of wavevectors, by relaxation times, and by 1.2% if the second neighbours' own force constants come from the strain alone.", "The pure crystal's own force constants and scattering rates were calculated once beforehand, in 203 core-hours, which the runs below leave out.", "VASP prints its BRMIX warning once in a charged cell's first, rough run, since that starts from neutral atoms' density. That one is harmless."]}, "run_times": ["r²SCAN relaxation in VASP, 2 runs (73 to 193 atoms): 550 to 788 s each on 32 vCPUs (AMD EPYC).", "r²SCAN relaxation in VASP (73 atoms): 74 s on 16 vCPUs (AMD EPYC).", "r²SCAN force constants in VASP (73 atoms): 1,726 s on 16 vCPUs (AMD EPYC).", "the change in the force constants, and the supercell's stability, 4 runs: 1 to 2 s each on 4 vCPUs (AMD EPYC, Intel Xeon).", "r²SCAN force constants in VASP, 3 runs (193 atoms): 1,870 to 2,412 s each on 32 vCPUs (AMD EPYC).", "the T-matrix, and the Boltzmann equation in phono3py, 3 runs: 206 to 248 s each on 16 vCPUs (AMD EPYC, Intel Xeon).", "the scattering's phase shifts, for any resonances, 3 runs: 72 to 80 s each on 16 vCPUs (AMD EPYC, Intel Xeon).", "HSE06 relaxation in VASP (73 atoms): 386 s on 16 vCPUs (AMD EPYC).", "HSE06 force constants in VASP (73 atoms): 2,363 s on 16 vCPUs (AMD EPYC).", "PBEsol relaxation in VASP (73 atoms): 74 s on 16 vCPUs (AMD EPYC).", "PBEsol force constants in VASP (73 atoms): 572 s on 16 vCPUs (AMD EPYC)."]}